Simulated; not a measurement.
{"formula": "MnP2O7", "space_group": "P2_1/c", "property": "effective masses", "method": {"name": "r²SCAN+U without spin–orbit coupling or phonons, as the bare bands' conductivity masses, averaged over each edge's carriers at 300 K", "program": "The DFT code and BoltzTraP2 26.3.1"}, "notes": ["A carrier's mass is the harmonic mean over directions.", "The distance to the next band is the least at one k-point, among the states within 0.1 eV of the edge.", "A density-of-states mass is that of one band with both spins which would hold as many carriers.", "The moments are held in their order, which a real crystal may have lost at 300 K. Another order, even of nearly the same energy, can halve or double a heavy mass.", "These masses can depend strongly on the U, and with the same U two codes differed by a quarter in one of our tests. Real carriers in such a crystal may hop as small polarons, which are left out.", "Coordinates of k are in the reciprocal axes of the conventional cell.", "The remaining notes are on the crystal's structure and ground state.", "In our tests on oxides, the gap in r²SCAN with a U missed measured ones by 0.5 eV on average, and was about as often too wide as too narrow.", "r²SCAN+U can choose the wrong magnetic order, or give one to a crystal that really has none."], "caution": "Some of these results are doubtful; see the notes after them.", "values": {"electron_mass_mₑ": 0.99, "electron_masses_by_direction_mₑ": {"along c": 0.57, "along b": 0.8, "normal to the bc plane": 50}, "electron_density_of_states_mass_mₑ": 1.3, "effective_density_of_conduction_states_at_300_K_per_cm3": 3.9e+19, "conduction_bottom_at": "Γ", "distance_to_the_next_conduction_band_of_its_spin_eV": 0.14, "distance_to_the_conduction_bottom_of_the_other_spin_eV": 0.06, "hole_mass_mₑ": 5.9, "hole_masses_by_direction_mₑ": {"at 8° from the normal to the ab plane": 2.8, "at 8° from a": 13, "along b": 15}, "hole_density_of_states_mass_mₑ": 6.0, "effective_density_of_valence_states_at_300_K_per_cm3": 3.7e+20, "valence_top_at": "zone-boundary point k = (0.5, 0, 0)", "distance_to_the_next_valence_band_of_its_spin_eV": 0.0, "distance_to_the_valence_top_of_the_other_spin_eV": 0.04}, "structure": {"cell": {"a": 7.035, "b": 7.678, "c": 9.307, "beta": 113.28}, "sites": [["Mn", "2a", 0, 0, 0], ["Mn", "2d", 0.5, 0, 0.5], ["P", "4e", 0.0674, 0.1751, 0.3188], ["P", "4e", 0.3454, 0.746, 0.2074], ["O", "4e", 0.0619, 0.1782, 0.1536], ["O", "4e", 0.11, 0.1408, 0.8852], ["O", "4e", 0.1559, 0.6215, 0.1898], ["O", "4e", 0.21, 0.0362, 0.4233], ["O", "4e", 0.2629, 0.599, 0.5992], ["O", "4e", 0.4546, 0.7046, 0.8787], ["O", "4e", 0.4935, 0.6355, 0.1647]], "relaxed_in": "r²SCAN+U (U = 1.7 eV on Mn)", "starting_structure": "a calculated one from the Materials Project"}, "ground_state": {"method": "r²SCAN+U", "program": "dft", "energy_above_hull_meV_per_atom": 0, "magnetic_order": "ferrimagnetic"}, "notes_on_the_results": {"notes": ["The remaining notes are on the crystal's structure and ground state.", "Its opposed Mn moments are equal, as in an antiferromagnet, and it counts as ferrimagnetic only because no symmetry relates their sites.", "In rougher runs, whose k-points may differ, another magnetic order lies only 0.8 meV per Mn above the one that is given, and has a gap in r²SCAN+U that is about 0.4 eV wider."], "on_the_method": {"known_error": "We have no test on magnets or on bands as narrow as its holes', whose masses depend strongly on the functional and the U, and whose real carriers often hop as small polarons."}}, "run_times": {"this_property": ["r²SCAN+U single point with band energies, 5 runs (40 atoms, 96 k-points, spin-polarised): from 27 s (bands at 40 k-points) to 3.7 min (bands at 320 k-points) on 16 vCPUs (AMD EPYC), summing to 12 min.", "BoltzTraP2, band interpolation and Boltzmann transport (40 atoms, 20 bands, 539 irreducible k-points): 8 s on 4 vCPUs (AMD EPYC).", "Together these used 3.3 vCPU-hours."]}}